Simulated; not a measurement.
{"formula": "Mn2Fe5SiB2", "space_group": "P4/mbm", "property": "Bader charges", "method": {"name": "r²SCAN, with Bader's analysis of the density", "program": "our DFT code", "known_error": "In our tests on over 100 crystals, our DFT code's and VASP's mean charges of an element differed by 0.01 e in the median, and by about 0.3 e at most, in perchlorates, where our DFT code's match a calculation with all the electrons."}, "notes": ["Sites are numbered by element in the order of the structure's list, and are given only where an element's atoms differ by 0.05 e or more.", "A Bader charge is not an oxidation state: in a salt it's usually smaller, and in an alloy it also counts how the atoms share the space.", "Our own script averages the atoms' charges, and gives any maximum of the density on a bond between two like atoms of a non-metal or metalloid to those atoms.", "Electrons between the atoms, as in an electride, count as an atom's unless the density has a maximum there.", "The remaining notes are on the crystal's structure and ground state.", "r²SCAN puts the magnetic metals Cr, Fe and Co too low in energy beside many of their compounds, so one that has been made can seem unstable, most of all where that element is among its competing phases.", "r²SCAN can give a metal moments that are too large, or that the real one lacks, and can choose the wrong order."], "values": {"mean_charges_e": {"Mn": 0.76, "Fe": -0.07, "Si": 0.11, "B": -0.64}, "charges_of_unlike_sites_e": {"Fe1": -0.02, "Fe2": -0.08}, "mean_basin_volumes_Å3": {"Mn": 10.2, "Fe": 10.7, "Si": 11.4, "B": 8.0}}, "structure": {"cell": {"a": 8.446, "c": 2.836}, "sites": [["Mn", "4g", 0.1718, 0.6718, 0], ["Fe", "2c", 0, 0.5, 0.5], ["Fe", "8j", 0.0698, 0.2103, 0.5], ["Si", "2a", 0, 0, 0], ["B", "4g", 0.3767, 0.8767, 0]], "relaxed_in": "r²SCAN", "starting_structure": "a calculated one from the Alexandria database"}, "ground_state": {"method": "r²SCAN", "program": "our DFT code", "energy_above_hull_meV_per_atom": 123, "magnetic_order": "ferrimagnetic"}, "run_times": {"this_property": ["Our DFT code, r²SCAN single point with Bader charges (20 atoms, 450 k-points, spin-polarised): 2.3 min on 16 vCPUs (Intel Xeon)."]}}